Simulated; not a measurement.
{"formula": "Ba4Ag6F19", "space_group": "I23", "property": "orbital make-up of the electronic states", "method": {"name": "r²SCAN, with Löwdin's projections of the states", "program": "our DFT code", "known_error": "In our tests on 61 crystals, our DFT code and VASP agreed within 0.05 eV on a centre and 1 point on a share nine times in ten, but another choice of orbitals often changes a share by 10 to 60% of itself, and typically moves a centre by 0.1 eV, or by 0.3 for an early metal's d and 0.7 for a metal's p."}, "notes": ["Our DFT code projects the states on free atoms' orbitals, made orthogonal by Löwdin's method, and our own script averages over energy, so counts and shares are approximate.", "A shell's centre is the mean energy of the middle 80% of its filled states, over all its element's atoms, and its marks are the means around their 10% and 90% points. Its count includes its share of the bonds, so a formally empty shell has one too.", "What a shell has below the lowest energy that is counted, as in the 2s bands of N, O and F, is left out, so its count can be short.", "Energies are from the Fermi level, and states are counted down to −12 eV, or −17 for Ba 5p. A shell may have gaps between its marks, so its centre is a mean and needn't be a level. Weight in a distant band can pull a mark far out, and the centre too.", "Densities of states are of both spins, and are converged to about 5%, except beside narrow peaks and in dips. Those at the Fermi level are averaged over about 0.1 eV, so beside a steep edge they take in its tail.", "The rest of the states lies in shells that aren't named, such as most elements' outer s, or in no orbital, as between the atoms. Most metals' empty p shells aren't projected on, so their neighbours' counts and shares take in part of that weight.", "The empty d shell of Ba is projected on for the shares, and not for the counts.", "The d shell of Ba is wide enough to take in part of the neighbours' states, so its weight at the Fermi level can be too high.", "These states are calculated without spin–orbit coupling, which would split Ba 5p.", "The remaining notes are on the crystal's structure and ground state.", "Without a U, r²SCAN can turn an insulating oxide or halide with moments into a metal.", "r²SCAN can give a metal moments that are too large, or that the real one lacks, and can choose the wrong order."], "structure": {"cell": {"a": 9.724}, "sites": [["Ag", "12e", 0.1732, 0.5, 0], ["Ba", "8c", 0.1588, 0.1588, 0.1588], ["F", "2a", 0, 0, 0], ["F", "12d", 0.3259, 0, 0], ["F", "24f", 0.0591, 0.2937, 0.6931]], "relaxed_in": "r²SCAN", "starting_structure": "a calculated one from the Alexandria database"}, "values": {"filled_shells": {"Ag 4d": {"electrons_per_atom": 9.4, "centre_eV": -2.86, "lower_mark_eV": -5.2, "upper_mark_eV": -1.0}, "Ba 5p": {"electrons_per_atom": 6.0, "centre_eV": -10.61, "lower_mark_eV": -10.8, "upper_mark_eV": -9.6}, "F 2p": {"electrons_per_atom": 5.7, "centre_eV": -3.62, "lower_mark_eV": -5.3, "upper_mark_eV": -1.7}}, "states_at_the_fermi_level_per_eV_per_atom": 0.23, "mean_states_per_eV_per_atom_in_ranges_from_the_fermi_level": {"−1.5 to 0 eV": 0.44, "−0.3 to 0 eV": 0.12, "0 to 0.3 eV": 0.49, "0 to 1.5 eV": 0.11}, "shares_at_the_fermi_level_percent": {"Ag 4d": 60, "F 2p": 36, "Ba 5d": 1, "the rest": 3}, "states_at_the_fermi_level_per_eV_per_atom_of_its_element": {"Ag 4d": 0.68, "Ba 5d": 0.014, "F 2p": 0.13}}, "ground_state": {"method": "r²SCAN", "program": "our DFT code", "energy_above_hull_meV_per_atom": 31, "magnetic_order": "ferromagnetic"}, "notes_on_the_results": {"notes": ["Within 1.5 eV of the Fermi level the density of states, per eV and atom and averaged over about 0.1 eV, is highest (1.16) at −0.90 eV. It stays above half of that from −1.33 to −0.73 eV. Within 1.5 eV of the Fermi level it is lowest (0.000) at the upper end of that range.", "The remaining notes are on the crystal's structure and ground state.", "The ground state's Fermi level lies about 0.3 eV above a gap of about 0.4 eV, with 1 electron between them for every 29 atoms."]}, "run_times": {"this_property": ["Our DFT code, r²SCAN single point with density of states, 2 runs (29 atoms, 5×5×5 k-mesh, 10×10×10 k-mesh for the density of states, spin-polarised): 4.7 min each on 16 vCPUs (Intel Xeon).", "Of these, the runs added for the analysis of the shells (methods run: r²SCAN) used 75 vCPU-minutes.", "Of these, the runs added for the analysis of the Fermi level (methods run: r²SCAN) used 76 vCPU-minutes.", "A calculation may also rest on runs that weren't added for it."]}}